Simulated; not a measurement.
{"property": "hyperfine couplings of a paramagnetic defect, as ESR and ENDOR would see them", "host": "bulk hexagonal BN", "formula": "BN", "defect": "N on a site of B next to an interstitial H", "symbol": "N_B–H_i", "charge": 0, "spin_S": "1/2", "method": "Every coupling is calculated by DFT, and not measured, in the plane-wave PAW program VASP 6.6.1 (a patched build), with the tensors as in Szász, Hornos, Marsman and Gali (Phys. Rev. B 88, 075202). Each is under its method's name: the screened hybrid HSE06; DD-PBE0, an unscreened hybrid with a share of 1/ε∞ = 0.262 of exact exchange (with ε∞ from r²SCAN in our DFT code); the meta-GGA r²SCAN; or the GGA PBEsol. With less exact exchange a trapped carrier tends to spread further. The cell has 168 sites, on the measured lattice (Wyckoff, Crystal Structures, volume 1, 1963), with the Γ point alone, a cutoff of 400 eV and the PAW files B, H and N. The starting structure and the spin came from an earlier search over sites, shapes and spins, in r²SCAN and HSE06 in our DFT code. HSE06 relaxed it at that spin, aiming at forces under 0.05 eV/Å. Each method was then made self-consistent at that one structure and spin, from HSE06's orbitals. The contact term includes VASP's perturbative term for the core's polarisation at B and N, which VASP finds with a GGA's potential in every method. The calculation is scalar-relativistic, with no spin–orbit coupling, and so has no g shift and no orbital term. It has no vibrations either. Nuclear spins, moments and abundances are from EasySpin's table, after Stone (IAEA INDC(NDS)-0658 and 0650).", "lab_check": "For nuclei other than transition-metal guests' own, the method passed its check against 73 measured couplings of 45 centres: HSE06's median error in a coupling's size was 7%, with 65 within 30%. DD-PBE0's was 7%, r²SCAN's 10% and PBEsol's 19%. HSE06's median error in 16 measured quadrupole couplings' sizes was 8%, and 58 of 71 centres had the point group of their source's model. Signs weren't checked, and many of the measured values were read from abstracts or from others' tables. Another 8 measured centres have no finished calculation.", "known_error": "In tests in HSE06 on a few centres, the largest coupling of the atom with the most spin changed by up to 7% in a cell twice as large (5 centres, in SiC, AlN, Si₃N₄ and HfO₂), by up to 3% with a higher cutoff and finer grids (9 centres), and by under 1% when relaxed further (10). In the first two of those tests, weaker couplings changed by up to 11% and 6%. All of those were at the Γ point. For five more centres in smaller cells of InGaZnO₄, In₂O₃ and ZnO, three of them at a mean-value point, the higher cutoff and finer grids changed none by over 4%. In narrower gaps the spin reaches further, and the errors are larger: for Se⁺ in Si, in PBEsol, 512 sites on a mesh changed the nearest Si's coupling by about 20%, and a weaker one by over a factor of two. Each PAW file was tested on a few small radicals or free ions, against all-electron X2C in PySCF in the same functional, with the coupling's operator by our own code. Each isotope below has VASP's error in a for the worst test with s-like spin, and for the worst with pure p or d spin, whose a comes from polarisation alone, where there was such a test. Those errors are percentages of the all-electron HSE06 value, and a positive one lies on the side away from zero. With p or d spin, much of r²SCAN's and PBEsol's difference from HSE06 in a is this error in the core's treatment, so b and the atoms' spins compare the functionals more fairly. The field gradients weren't tested in that way. Quadrupole couplings of B, Zn, Ga, Ge and In may be somewhat off. Searching 61 defects again, with three times the random moves, found a lower state at 7 of their 183 stable charges (4%).", "definitions": "Couplings are for H = S·A·I, with the state's whole spin S, and include the sign of the isotope's magnetic moment. The isotropic part a is the contact term. The axial part b is half of the dipolar principal value of largest size, so an axial tensor has a + 2b along its axis and a − b across it. At g = 2, 28.0 MHz splits a line by 1 mT. Vzz is the electric field gradient's principal value of largest size, and η is |Vxx − Vyy|/|Vzz|. In the methods other than HSE06, b and Vzz are from the principal values whose axes lie nearest to HSE06's. An atom's spin is the net spin, in electrons, of all the space that is nearer to it than to any other atom, so a vacancy's is shared among its neighbours. The parts by angular momentum are those within its PAW sphere, which misses much of a diffuse orbital and can take in some of a neighbour's. Places are in Å from the defect's middle. They and the axes are in the Cartesian frame of the primitive cell below. A small v is a vacancy.", "structure_in_HSE06": {"in_words": "One N lies 0.73 Å from a 3-fold site of B, with 2 N at 1.40 Å. One H lies between the sites, with 1 N at 1.00 Å. Those two atoms are 1.99 Å apart.", "atoms_as_element_x_y_z_spin": ["N -0.43 -0.26 0.86 0.66", "H 0.43 0.26 -0.86 0.01", "N 1.26 0.73 -0.55 0.02", "N -0.34 -1.57 0.37 0.06", "N -1.51 0.48 0.37 0.06"]}, "spin_on_all_atoms_by_element": {"HSE06": {"B": 0.14, "H": 0.01, "N": 0.85}, "DD-PBE0": {"B": 0.14, "H": 0.01, "N": 0.85}, "r²SCAN": {"B": 0.15, "H": 0.01, "N": 0.84}, "PBEsol": {"B": 0.18, "H": 0.01, "N": 0.8}}, "isotopes": {"¹⁴N": {"I": "1", "γ/2π_MHz/T": 3.078, "Q_barn": 0.02044, "natural_abundance_percent": 99.632, "tests_on_radicals": {"with s-like spin": {"all_electron_a_in_HSE06_MHz": 127, "VASP's_error_percent": {"HSE06": 2, "r²SCAN": 13, "PBEsol": 5}}, "with pure p spin": {"all_electron_a_in_HSE06_MHz": 26.2, "VASP's_error_percent": {"HSE06": 6, "r²SCAN": 67, "PBEsol": 22}}, "VASP's_error_in_b_in_HSE06_percent": 3}}, "¹H": {"I": "1/2", "γ/2π_MHz/T": 42.577, "natural_abundance_percent": 99.9885, "tests_on_radicals": {"with s-like spin": {"all_electron_a_in_HSE06_MHz": 1440, "VASP's_error_percent": {"HSE06": 0, "r²SCAN": 1, "PBEsol": 0}}}}, "¹¹B": {"I": "3/2", "γ/2π_MHz/T": 13.663, "Q_barn": 0.04059, "natural_abundance_percent": 80.1, "tests_on_radicals": {"with s-like spin": {"all_electron_a_in_HSE06_MHz": 375, "VASP's_error_percent": {"HSE06": 1, "r²SCAN": 2, "PBEsol": 4}}, "with pure p spin": {"all_electron_a_in_HSE06_MHz": -22.0, "VASP's_error_percent": {"HSE06": 99, "r²SCAN": -81, "PBEsol": 5}}, "VASP's_error_in_b_in_HSE06_percent": 2}}}, "about_the_shells": "No symmetry was imposed on the runs. The approximate point group has those of the crystal's operations that keep the nearby atoms within 0.07 Å (0.2 Å in a flexible network, if its bonds match), and the main spins and their couplings within 15%, in HSE06 or on a mesh if one was run. Spins and tensors are averaged over it, since the supercell and its k-point often have less symmetry than the defect. Where they split like nuclei by more than that, the group found is too low. A shell is the nuclei of one element that lie about as far from the defect's middle and whose principal values match within about 5% of the largest, by symmetry or by chance. Its values are their mean, and its place, neighbours and axis are those of one of them. Only the defect's own atoms, those with the most spin and the most strongly coupled are given, and none that lies nearly as close to the defect's image in the next cell. The values are for one frozen structure, whose spin can be gathered on fewer atoms than ESR finds. A real centre that hops or tunnels between like distortions shows their average, and one on another of the host's sites may differ.", "approximate_point_group": "Cs", "shells": [{"nucleus": "¹⁴N", "count": 1, "role": "the defect's own and the one with the most spin in HSE06", "place_Å": "-0.43 -0.26 0.86", "neighbours": "2 N at 1.40 Å", "spin_on_each_atom": {"HSE06": 0.66, "DD-PBE0": 0.664, "r²SCAN": 0.649, "PBEsol": 0.58}, "spin_in_its_sphere_in_HSE06": {"s": 0.023, "p": 0.49}, "isotropic_a_MHz": {"HSE06": 42.2, "DD-PBE0": 42.6, "r²SCAN": 61.1, "PBEsol": 24.3}, "core's_part_of_a_in_HSE06_MHz": -39.5, "axial_b_MHz": {"HSE06": 40.2, "DD-PBE0": 40.4, "r²SCAN": 40.7, "PBEsol": 34.7}, "principal_values_in_HSE06_MHz": [123, 2.75, 1.23], "axis_of_b_in_HSE06": "-0.56 -0.32 0.77", "quadrupole_coupling_eQVzz/h_MHz": {"HSE06": 4.59, "DD-PBE0": 4.6, "r²SCAN": 4.56, "PBEsol": 4.47}, "η_in_HSE06": 0.61}, {"nucleus": "¹H", "count": 1, "role": "the defect's own", "place_Å": "0.43 0.26 -0.86", "from_the_nearest_atom_with_the_most_spin_Å": 1.99, "neighbours": "1 N at 1.00 Å", "spin_on_each_atom": {"HSE06": 0.012, "DD-PBE0": 0.012, "r²SCAN": 0.011, "PBEsol": 0.013}, "spin_in_its_sphere_in_HSE06": {"s": 0.001}, "isotropic_a_MHz": {"HSE06": 5.93, "DD-PBE0": 5.89, "r²SCAN": 6.74, "PBEsol": 6.39}, "axial_b_MHz": {"HSE06": 6.68, "DD-PBE0": 6.74, "r²SCAN": 6.42, "PBEsol": 5.69}, "principal_values_in_HSE06_MHz": [19.3, -2.59, 1.09], "axis_of_b_in_HSE06": "-0.44 -0.25 0.86"}, {"nucleus": "¹¹B", "count": 2, "place_Å": "-1.55 -2.34 0.24", "from_the_nearest_atom_with_the_most_spin_Å": 2.44, "neighbours": "3 N at 1.43 to 1.44 Å", "spin_on_each_atom": {"HSE06": 0.018, "DD-PBE0": 0.018, "r²SCAN": 0.019, "PBEsol": 0.02}, "spin_in_its_sphere_in_HSE06": {"s": 0.003, "p": 0.011}, "isotropic_a_MHz": {"HSE06": 12.3, "DD-PBE0": 12.4, "r²SCAN": 13.8, "PBEsol": 12.2}, "core's_part_of_a_in_HSE06_MHz": -1.54, "axial_b_MHz": {"HSE06": 2.72, "DD-PBE0": 2.72, "r²SCAN": 2.87, "PBEsol": 2.68}, "principal_values_in_HSE06_MHz": [17.8, 10.2, 9.08], "axis_of_b_in_HSE06": "0.64 0.51 0.57", "quadrupole_coupling_eQVzz/h_MHz": {"HSE06": 3.64, "DD-PBE0": 3.66, "r²SCAN": 3.66, "PBEsol": 3.34}, "η_in_HSE06": 0.11}, {"nucleus": "¹¹B", "count": 2, "place_Å": "0.98 -2.24 0.23", "from_the_nearest_atom_with_the_most_spin_Å": 2.51, "neighbours": "3 N at 1.45 to 1.48 Å", "spin_on_each_atom": {"HSE06": 0.035, "DD-PBE0": 0.035, "r²SCAN": 0.037, "PBEsol": 0.043}, "spin_in_its_sphere_in_HSE06": {"s": 0.003, "p": 0.018}, "isotropic_a_MHz": {"HSE06": 9.18, "DD-PBE0": 9.23, "r²SCAN": 11.1, "PBEsol": 9.45}, "core's_part_of_a_in_HSE06_MHz": -3.08, "axial_b_MHz": {"HSE06": 2.61, "DD-PBE0": 2.59, "r²SCAN": 2.9, "PBEsol": 3.09}, "principal_values_in_HSE06_MHz": [14.4, 7.77, 5.38], "axis_of_b_in_HSE06": "0.62 -0.41 0.67", "quadrupole_coupling_eQVzz/h_MHz": {"HSE06": 3.45, "DD-PBE0": 3.48, "r²SCAN": 3.44, "PBEsol": 3.11}, "η_in_HSE06": 0.16}, {"nucleus": "¹⁴N", "count": 2, "place_Å": "-0.34 -1.57 0.37", "from_the_nearest_atom_with_the_most_spin_Å": 1.4, "neighbours": "1 N at 1.40 Å and 2 B at 1.44 to 1.48 Å", "spin_on_each_atom": {"HSE06": 0.064, "DD-PBE0": 0.063, "r²SCAN": 0.061, "PBEsol": 0.071}, "spin_in_its_sphere_in_HSE06": {"p": 0.029}, "isotropic_a_MHz": {"HSE06": -1.56, "DD-PBE0": -1.62, "r²SCAN": 1.72, "PBEsol": -2.26}, "core's_part_of_a_in_HSE06_MHz": -2.74, "axial_b_MHz": {"HSE06": 3.71, "DD-PBE0": 3.7, "r²SCAN": 3.56, "PBEsol": 3.77}, "principal_values_in_HSE06_MHz": [5.86, -5.71, -4.85], "axis_of_b_in_HSE06": "-0.35 -0.19 0.92", "quadrupole_coupling_eQVzz/h_MHz": {"HSE06": 3.73, "DD-PBE0": 3.74, "r²SCAN": 3.76, "PBEsol": 3.44}, "η_in_HSE06": 0.41}, {"nucleus": "¹⁴N", "count": 1, "place_Å": "1.26 0.73 -0.55", "from_the_nearest_atom_with_the_most_spin_Å": 2.41, "neighbours": "1 H at 1.00 Å and 2 B at 1.42 Å", "spin_on_each_atom": {"HSE06": 0.021, "DD-PBE0": 0.021, "r²SCAN": 0.024, "PBEsol": 0.025}, "spin_in_its_sphere_in_HSE06": {"s": 0.001, "p": 0.015}, "isotropic_a_MHz": {"HSE06": 1.69, "DD-PBE0": 1.72, "r²SCAN": 2.19, "PBEsol": 1.19}, "core's_part_of_a_in_HSE06_MHz": -1.27, "axial_b_MHz": {"HSE06": 1.64, "DD-PBE0": 1.62, "r²SCAN": 1.86, "PBEsol": 1.72}, "principal_values_in_HSE06_MHz": [4.97, 0.09, 0.03], "axis_of_b_in_HSE06": "-0.65 -0.38 0.66", "quadrupole_coupling_eQVzz/h_MHz": {"HSE06": 1.8, "DD-PBE0": 1.81, "r²SCAN": 1.86, "PBEsol": 1.56}, "η_in_HSE06": 0.95}, {"nucleus": "¹¹B", "count": 2, "place_Å": "-0.23 -1.56 3.62", "from_the_nearest_atom_with_the_most_spin_Å": 3.06, "neighbours": "3 N at 1.44 to 1.45 Å", "spin_on_each_atom": {"HSE06": 0.0, "DD-PBE0": 0.0, "r²SCAN": 0.0, "PBEsol": 0.001}, "isotropic_a_MHz": {"HSE06": -0.09, "DD-PBE0": -0.09, "r²SCAN": -0.06, "PBEsol": -0.12}, "core's_part_of_a_in_HSE06_MHz": 0.02, "axial_b_MHz": {"HSE06": 0.72, "DD-PBE0": 0.73, "r²SCAN": 0.71, "PBEsol": 0.67}, "principal_values_in_HSE06_MHz": [1.35, -0.89, -0.74], "axis_of_b_in_HSE06": "0.14 -0.43 0.89", "quadrupole_coupling_eQVzz/h_MHz": {"HSE06": 3.72, "DD-PBE0": 3.74, "r²SCAN": 3.75, "PBEsol": 3.45}, "η_in_HSE06": 0.03}, {"nucleus": "¹¹B", "count": 2, "place_Å": "2.33 -0.08 -0.09", "from_the_nearest_atom_with_the_most_spin_Å": 2.92, "neighbours": "3 N at 1.42 to 1.46 Å", "spin_on_each_atom": {"HSE06": 0.005, "DD-PBE0": 0.005, "r²SCAN": 0.005, "PBEsol": 0.008}, "spin_in_its_sphere_in_HSE06": {"p": 0.003}, "isotropic_a_MHz": {"HSE06": -0.24, "DD-PBE0": -0.23, "r²SCAN": -0.11, "PBEsol": -0.14}, "core's_part_of_a_in_HSE06_MHz": -0.61, "axial_b_MHz": {"HSE06": 0.76, "DD-PBE0": 0.77, "r²SCAN": 0.76, "PBEsol": 0.77}, "principal_values_in_HSE06_MHz": [1.29, -1.26, -0.74], "axis_of_b_in_HSE06": "0.87 -0.06 -0.49", "quadrupole_coupling_eQVzz/h_MHz": {"HSE06": 3.75, "DD-PBE0": 3.77, "r²SCAN": 3.78, "PBEsol": 3.47}, "η_in_HSE06": 0.07}], "agreement_between_methods": {"about": "Each is against HSE06. The overlap is 1 − Σ|s − s′|/Σ(|s| + |s′|) over all atoms, and is 1 where their spins are the same. The counts and the mean are over the shells above that have a principal value of 5 MHz or more in HSE06, and the mean is of the changes' sizes, in the principal value whose axis lies nearest to that of HSE06's largest. DD-PBE0 has nearly HSE06's share of exact exchange in this host, so their agreement is little test.", "DD-PBE0": {"overlap_of_the_atoms'_spins": 1.0, "shells_with_the_same_sign_of_a": "5 of 5", "same_strongest_shell": true, "mean_change_in_the_largest_principal_value_percent": 1}, "r²SCAN": {"overlap_of_the_atoms'_spins": 0.98, "shells_with_the_same_sign_of_a": "4 of 5", "same_strongest_shell": true, "mean_change_in_the_largest_principal_value_percent": 19}, "PBEsol": {"overlap_of_the_atoms'_spins": 0.92, "shells_with_the_same_sign_of_a": "5 of 5", "same_strongest_shell": true, "mean_change_in_the_largest_principal_value_percent": 10}}, "host_crystal": {"space_group": "P6_3/mmc", "primitive_cell_Å": ["2.5040 0.0000 0.0000", "-1.2520 2.1685 0.0000", "0.0000 0.0000 6.6610"], "supercell_matrix": [[-2, 3, -1], [-2, 3, 1], [5, 3, -1]], "nearest_image_Å": 12.8}, "run_times": ["a rough start in PBEsol or PBEsol+U, an HSE06 relaxation, and the couplings in HSE06 and then in the three other methods, in VASP (169 atoms): 1,823 s on 16 vCPUs (Intel Xeon)."]}